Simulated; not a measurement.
{"formula": "Ga7AlO12", "space_group": "P-1", "property": "surface energy and band edges", "of": {"face": "(1 1 0)", "termination": "Ga3AlO8, with 4 Ga at 0.89 Å beneath it as cut"}, "method": {"name": "r²SCAN on a slab, with HSE06 for the band edges that are marked so", "program": "dft", "known_error": "In our tests on ten faces, ionisation energies were on average 0.4 eV off in HSE06 and 0.8 in r²SCAN, and up to 1.1 and 1.7 too low (MgO), and seven faces' affinities 0.3 and 0.4 eV off on average, and up to 0.9 and 1.2; the surface energy is untested."}, "notes": ["The band edges are the crystal's own, and leave out the face's states in the gap.", "The cut breaks 8.6 Ga–O (2.00 to 2.01 Å) and 2.9 Al–O (1.94 Å) bonds per nm², for the two new faces together.", "The slab is bare and stoichiometric. A learned potential (PET-OMat) chose its cut and starting positions, from which r²SCAN relaxed it, with its middle held. A reconstruction may have been missed.", "The remaining notes are on the crystal's structure and ground state.", "The gap in r²SCAN is typically 20 to 30% too narrow, by our tests."], "structure": {"cell": {"a": 7.48, "b": 7.593, "c": 8.363, "alpha": 72.73, "beta": 75.3, "gamma": 67.4}, "sites": [["Ga", "2i", 0.0273, 0.291, 0.2881], ["Ga", "2i", 0.0935, 0.0899, 0.7048], ["Ga", "2i", 0.1635, 0.6586, 0.0444], ["Ga", "2i", 0.2259, 0.4576, 0.4614], ["Ga", "2i", 0.2768, 0.0415, 0.0368], ["Ga", "2i", 0.3427, 0.8434, 0.4545], ["Ga", "2i", 0.4102, 0.4113, 0.7969], ["Al", "2i", 0.4709, 0.21, 0.2102], ["O", "2i", 0.0376, 0.3103, 0.5267], ["O", "2i", 0.0516, 0.276, 0.0557], ["O", "2i", 0.1235, 0.8831, 0.618], ["O", "2i", 0.1249, 0.8677, 0.1315], ["O", "2i", 0.197, 0.4721, 0.6954], ["O", "2i", 0.2207, 0.4358, 0.2195], ["O", "2i", 0.2924, 0.0622, 0.2753], ["O", "2i", 0.3099, 0.0189, 0.8047], ["O", "2i", 0.3752, 0.6338, 0.3697], ["O", "2i", 0.3802, 0.6229, 0.878], ["O", "2i", 0.4496, 0.2231, 0.4359], ["O", "2i", 0.4619, 0.1936, 0.9779]], "relaxed_in": "r²SCAN", "starting_structure": "an ordered model of a disordered alloy, made by putting other elements into a structure from the Materials Project or the Crystallography Open Database and relaxing it with the learned potential PET-OMat", "slab": {"atoms": 120, "thickness_A": 17.7, "surface_cell": {"a": 8.36, "b": 8.36, "gamma": 87.6}}}, "values": {"surface_energy_J_per_m2": 0.71, "ionisation_energy_eV": 7.18, "electron_affinity_eV": 3.95, "ionisation_energy_hse06_eV": 7.96, "electron_affinity_hse06_eV": 3.58, "gap_at_face_eV": 3.12, "empty_surface_states_below_conduction_bottom_eV": 0.11, "tensile_surface_stress_averaged_over_directions_N_per_m": 2.8, "outer_atoms_move_out_from_slab_middle_A": {"Ga": -0.11, "Al": -0.16, "O": {"least": -0.04, "greatest": 0.07}}}, "ground_state": {"method": "r²SCAN", "program": "dft", "energy_above_hull_meV_per_atom": 2, "magnetic_order": "none"}, "run_times": {"this_property": ["The learned potential PET-OMat, first guess at the structure, which DFT may not use (40 atoms): 9 s on 4 vCPUs (AMD EPYC).", "The learned potential PET-OMat, screening and relaxations of candidate slabs, 4 runs: from 95 s (at most 128 atoms, 1 face) to 7.7 min (at most 200 atoms, 3 faces) on 16 vCPUs (Intel Xeon), summing to 18 min.", "r²SCAN relaxation in a fixed cell, 10 runs (cell with vacuum): from 24 s (80 atoms, 6 k-points, 5 steps) to 46 s (120 atoms, 4 k-points, 5 steps) on 16 vCPUs (AMD EPYC), summing to 5.8 min.", "r²SCAN single point, 18 runs: from 8 s (40 atoms, 36 k-points) to 43 s (120 atoms, 9 k-points, cell with vacuum) on 16 vCPUs (AMD EPYC), summing to 6.7 min.", "r²SCAN single point with band energies, 7 runs: from 7 s (40 atoms, 18 k-points, bands at 1 k-point) to 99 s (120 atoms, 9 k-points, bands at 20 k-points, cell with vacuum) on 16 vCPUs (AMD EPYC), summing to 7.8 min.", "HSE06 single point with band energies (40 atoms, 18 k-points, bands at 1 k-point): 43 s on 16 vCPUs (AMD EPYC).", "HSE06 single point, 5 runs (80 atoms, 4 k-points, cell with vacuum): 61 to 92 min each on 16 vCPUs (AMD EPYC), summing to 6.4 h.", "Together these used 112 vCPU-hours.", "These runs were for 5 cuts of its faces together."]}}